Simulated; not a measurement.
{"series": "Adatoms on Ag(111) under 3% of biaxial compression", "what_changes": "the adatom", "about": "These values are gathered from the members' own records, and the series may have further members that aren't given here. A pair of members is compared in the methods that have both. The methods disagree on it if two put it in opposite orders, each by more than any stated margin, and it's otherwise too close to tell if one is within that margin. Signs are counted likewise. A percentage is null where the mean size is within the margin. Agreement between methods doesn't show that they're right.", "quantities": [{"quantity": "barrier for hopping, in the easiest direction, in eV", "methods_and_checks": ["Plane-wave PAW in the DFT code. Sites and paths were searched on a learned potential that was corrected to each member's first method, and were converged in every semilocal one, while any hybrid's values are single points. A barrier for hopping is the highest saddle on the lowest route that was found from the adatom's lowest site to a copy of it, less that site's energy. On flat faces, mostly of metals, r²SCAN+rVV10's barriers have a median error of 26% against 87 measurements, which misses our mark of 20%. No strained, capped, alloyed or partly covered metal was among them."], "members": [{"member": "Al", "r²SCAN+rVV10": 0.057, "PBEsol": 0.065, "RPBE": 0.044}, {"member": "Ti", "r²SCAN+rVV10": 0.008, "PBEsol": 0.01, "RPBE": 0.002}, {"member": "Mn", "r²SCAN+rVV10": 0.038, "PBEsol": 0.043, "RPBE": 0.031}, {"member": "Co", "r²SCAN+rVV10": 0.039, "PBEsol": 0.054, "RPBE": 0.034}, {"member": "Ni", "r²SCAN+rVV10": 0.054, "PBEsol": 0.054, "RPBE": 0.034}, {"member": "Cu", "r²SCAN+rVV10": 0.062, "PBEsol": 0.069, "RPBE": 0.055}, {"member": "Mo", "r²SCAN+rVV10": 0.023, "PBEsol": 0.025, "RPBE": 0.017}, {"member": "Ru", "r²SCAN+rVV10": 0.018, "PBEsol": 0.027, "RPBE": 0.044}, {"member": "Ag", "r²SCAN+rVV10": 0.043, "PBEsol": 0.048, "RPBE": 0.039}, {"member": "W", "r²SCAN+rVV10": 0.024, "PBEsol": 0.023, "RPBE": 0.017}, {"member": "Ir", "note": "Its own record lists a doubt.", "r²SCAN+rVV10": 0.046, "PBEsol": 0.096, "RPBE": 0.096}, {"member": "Pt", "r²SCAN+rVV10": 0.05, "PBEsol": 0.04, "RPBE": 0.047}, {"member": "Au", "r²SCAN+rVV10": 0.054, "PBEsol": 0.063, "RPBE": 0.058}], "agreement": {"margin": 0.02, "all methods": {"on_each_member's_sign": {"agree": 9, "disagree": 0, "too_close_to_tell": 4}, "on_each_pair's_order": {"agree": 19, "disagree": 0, "too_close_to_tell": 59}}, "PBEsol against r²SCAN+rVV10": {"on_each_member's_sign": {"agree": 11, "disagree": 0, "too_close_to_tell": 2}, "on_each_pair's_order": {"agree": 27, "disagree": 0, "too_close_to_tell": 51}, "mean_difference": 0.00777, "mean_absolute_difference_as_percent_of_the_mean_size": 23.8, "mean_absolute_difference_in_changes_between_members_as_percent_of_their_mean_size": null}, "RPBE against r²SCAN+rVV10": {"on_each_member's_sign": {"agree": 9, "disagree": 0, "too_close_to_tell": 4}, "on_each_pair's_order": {"agree": 22, "disagree": 0, "too_close_to_tell": 56}, "mean_difference": 0.000154, "mean_absolute_difference_as_percent_of_the_mean_size": 30.6, "mean_absolute_difference_in_changes_between_members_as_percent_of_their_mean_size": null}}}, {"quantity": "adsorption energy, in eV", "methods_and_checks": ["Plane-wave PAW in the DFT code. Sites and paths were searched on a learned potential that was corrected to each member's first method, and were converged in every semilocal one, while any hybrid's values are single points. An adsorption energy is from the clean slab and the free atom, and is negative where the atom binds. Against 26 measured adsorption energies of metal atoms, nearly all on metals, r²SCAN+rVV10's median error is 26% (0.53 eV; always guessing the measured median gives 15%), and it binds too strongly in 21. That misses our mark of 10%."], "members": [{"member": "Al", "r²SCAN+rVV10": -2.569, "PBEsol": -2.779, "RPBE": -1.991}, {"member": "Ti", "r²SCAN+rVV10": -2.429, "PBEsol": -2.978, "RPBE": -2.055}, {"member": "Mn", "r²SCAN+rVV10": -1.897, "PBEsol": -2.142, "RPBE": -1.306}, {"member": "Co", "r²SCAN+rVV10": -2.464, "PBEsol": -2.654, "RPBE": -1.76}, {"member": "Ni", "r²SCAN+rVV10": -2.474, "PBEsol": -3.008, "RPBE": -1.984}, {"member": "Cu", "r²SCAN+rVV10": -2.611, "PBEsol": -2.612, "RPBE": -1.831}, {"member": "Mo", "r²SCAN+rVV10": -1.834, "PBEsol": -2.126, "RPBE": -1.338}, {"member": "Ru", "r²SCAN+rVV10": -2.543, "PBEsol": -2.978, "RPBE": -1.908}, {"member": "Ag", "r²SCAN+rVV10": -2.26, "PBEsol": -2.198, "RPBE": -1.426}, {"member": "W", "r²SCAN+rVV10": -2.236, "PBEsol": -2.601, "RPBE": -1.752}, {"member": "Ir", "note": "Its own record lists a doubt.", "r²SCAN+rVV10": -3.169, "PBEsol": -3.857, "RPBE": -2.596}, {"member": "Pt", "r²SCAN+rVV10": -3.968, "PBEsol": -4.153, "RPBE": -3.131}, {"member": "Au", "r²SCAN+rVV10": -2.943, "PBEsol": -2.808, "RPBE": -1.994}], "agreement": {"margin": 0.02, "all methods": {"on_each_member's_sign": {"agree": 13, "disagree": 0}, "on_each_pair's_order": {"agree": 57, "disagree": 17, "too_close_to_tell": 4}}, "PBEsol against r²SCAN+rVV10": {"on_each_member's_sign": {"agree": 13, "disagree": 0}, "on_each_pair's_order": {"agree": 60, "disagree": 14, "too_close_to_tell": 4}, "mean_difference": -0.269, "mean_absolute_difference_as_percent_of_the_mean_size": 11.7, "mean_absolute_difference_in_changes_between_members_as_percent_of_their_mean_size": 48.3}, "RPBE against r²SCAN+rVV10": {"on_each_member's_sign": {"agree": 13, "disagree": 0}, "on_each_pair's_order": {"agree": 61, "disagree": 12, "too_close_to_tell": 5}, "mean_difference": 0.64, "mean_absolute_difference_as_percent_of_the_mean_size": 24.9, "mean_absolute_difference_in_changes_between_members_as_percent_of_their_mean_size": 33.2}}}]}